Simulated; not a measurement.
{"fragment": "O2", "formula": "O2", "covered_by": "(EtCp)*, 3 in the cell, or 1.9 a nm²", "abbreviations": {"EtCp": "ethylcyclopentadienyl, C7H9"}, "face": "Ru(0001)", "about": "Part of a network of reactions for the thermal atomic layer deposition of Ru on itself. The slab was cut from the crystal at rev-vdW-DF2's lattice (a = 2.711, c = 4.276 Å), and is 6.4 Å thick, with its lowest 50% of atoms held. In rev-vdW-DF2's tests of this slab with Cl, CO and an adatom, a finer k-mesh than the energies' moved an energy of adsorption by up to 0.01 eV (0.5%), a wider cell (where the site was the same) by 0.01 eV (0.6%), and more held layers by 0.07 eV (3.3%), where the percentages are of those energies' mean size.", "method": "Plane-wave PAW DFT in our DFT code. rev-vdW-DF2 made the structures and vibrations, from starts that learned potentials proposed, and r²SCAN+rVV10, optB88-vdW and RPBE are single points on those structures. optB88-vdW is close kin to rev-vdW-DF2, so their agreement shows little. RPBE has no dispersion, so it binds large fragments too weakly, to the slab and to each other. A star marks what is adsorbed. Energies are electronic, with no zero-point energy unless they say so. PET-MAD ran with D3 dispersion. The slab is Ru100, with its lowest 50 atoms held, in a cell of 1.59 nm² by 25 Å, with a dipole correction. Its k-mesh is 2×2 shifted for structures and 3×3 shifted for energies, which are extrapolated from a Gaussian smearing of 0.2 eV. Each energy had a search for lower electronic states. rev-vdW-DF2's also tested for a magnet, and the other methods have spin only where it found one. In a bond or a structure the slab's atoms are marked (s) and the layer's (l), and z is from the slab's highest atom under the layer alone. Atoms count as bonded within 1.22 times the sum of their covalent radii plus 0.1 Å, and hollows of different stacking aren't told apart. Wavenumbers are with the slab held still, so by the reduced mass the stretch of a bond to one of its atoms is too low, by up to about half where that atom is much the lighter. The layer is held still too, so the stretch of a heavy atom's bond to one of its light atoms can be several times too low. The layer's copies are spectators, and whatever the equation names is added to them. Every structure has that same count, which stay whole on the slab but are arranged anew, and its energy is taken against the layer alone, as its own search arranged it, which needn't be the lowest way. What is added can squeeze the spectators into the rest of a small cell, which can cost more than on a wide face at this coverage. Only a metal atom that is added, bare or in a complex, may bond to spectators, and not if one of its ligands is their like. Any other bond to one counts as another species, and so as another step. Whether such a layer would form, or last at a process's temperature, isn't tested here.", "the_layer_alone_in_rev-vdW-DF2": {"copies_by_their_bonds": {"C to 1 Ru (×4); C to 2 Ru": 2, "C to 1 Ru (×5)": 1}}, "known_errors": ["Against 9 binding energies of H, O and small molecules on Ru, Rh and Ir, derived from measurements, the mean absolute error was 0.33 eV (29% of the mean size) in rev-vdW-DF2, 0.49 (43%) in r²SCAN+rVV10, 0.33 (29%) in optB88-vdW and 0.29 (25%) in RPBE. In rev-vdW-DF2, all of them were too strong. RPBE's error is mostly that of NH₃ and two alkanes, which it binds too weakly or not at all. In rev-vdW-DF2, 7 differences between them of over 0.2 eV (0.61 on average) were 25% off, and 100% had the right sign. So rev-vdW-DF2 missed our pass mark (0.2 eV and 25%, with differences under 50% off and 85% right in sign). Trends between faces are barely tested. No measured case had a halogen, a precursor or a large ligand, or was on Mo or a compound.", "That check is of clean faces. Among spectators only two values were checked, water's binding among O on Ru and CO's barrier to burning among O on Rh (with 0.44 of a layer, against the measured 0.5), and the mean absolute error was 0.18 eV (20% of the mean size) in rev-vdW-DF2, 0.33 (37%) in r²SCAN+rVV10, 0.18 (21%) in optB88-vdW and 0.27 (30%) in RPBE. These are too few for a pass.", "A lower arrangement may exist. A fragment that is no step's reactant has seldom had such a start.", "Of 161 random states and tops on covered faces, a search twice as long from another seed found one lower by over 0.1 eV for 29 (18%), by 1.12 eV at most, and only a higher one for 25. It found one for 1 of the 2 that had none.", "In 14 random cases with no spin in the narrower cells, VASP's r²SCAN+rVV10 gave the saddles' heights over their two ends within 0.008 eV of this program's on average (1.0% of their mean size), and 0.04 eV at worst."], "search": "The learned potential PET-MAD relaxed 56 starts, and then 32 changes to the lowest. The starts brought the free molecule down onto the layer or into a hole in it, or took its poses from the clean face, so a lower form may lie behind a barrier. Some were set aside, as it broke up (3 starts); it bonded to a spectator (1 start). Another learned potential relaxed the lowest again. DFT relaxed 4 of the proposed structures.", "reaction": "O2(g) → O2*", "its_energy_eV": {"covered": {"rev-vdW-DF2": -2.55, "r²SCAN+rVV10": -2.55, "optB88-vdW": -2.61, "RPBE": -1.56, "range": "1.05 eV, 45% of their mean size (0.06 eV without RPBE)", "signs": "agree"}}, "in_rev-vdW-DF2": {"bonded": "O to 1 Ru; O to 2 Ru", "bonds_to_the_slab_Å": {"O1–Ru(s)": [1.98], "O2–Ru(s)": [2.13, 2.14]}, "own_bonds_Å": {"O1–O2": 1.5}, "bader_charge_e": -1.0, "bader_charges_e": {"O1": -0.49, "O2": -0.51}, "work_function_eV": {"the_layer_alone": 3.76, "with_it": 3.81}, "wavenumbers_cm-1": "164 224 255 338 446 559", "to_the_nearest_spectators_Å": ["O2–H(l) 2.26", "O1–H(l) 2.47", "O1–H(l) 2.49"], "structure_Å": "O1 0.00 0.00 1.77; O2 0.04 -1.49 1.57; Ru(s) 0.06 0.63 -0.10; Ru(s) -1.27 -1.73 -0.09; Ru(s) 1.36 -1.73 -0.10; H(l) -0.29 -3.53 2.48; H(l) -0.05 2.38 2.45; H(l) 2.38 0.71 1.75"}, "notes": ["So that value says nothing of the layer's effect, and isn't given."], "doubts": ["Some of these results are doubtful; see the notes after them."], "notes_on_the_results": {"doubts": ["In rev-vdW-DF2 3 of 4 starts of O2* didn't stay as they were. The lowest of those became 2 O*, 2.89 eV below the given state, which may be short-lived."]}, "run_times": ["a search for a fragment's layers with the learned potential PET-MAD (244 atoms): 4,527 s on 16 vCPUs (AMD EPYC).", "anneals by molecular dynamics, and relaxations with a learned potential, and not DFT (148 atoms): 138 s on one shared H100.", "relaxations with a learned potential, and not DFT, 2 runs (148 to 150 atoms): 2 s each on one shared H100.", "rev-vdW-DF2 relaxation of a slab in our DFT code, 8 runs (148 to 150 atoms): 525 to 1,551 s each on 16 vCPUs (AMD EPYC, Intel Xeon).", "rev-vdW-DF2 single point on a slab in our DFT code, with a search for lower electronic states, 4 runs (148 to 150 atoms): 71 to 1,015 s each on 16 vCPUs (AMD EPYC).", "a search for a fragment's poses with the learned potential PET-MAD (102 atoms): 189 s on 16 vCPUs (AMD EPYC).", "a search for a fragment's poses among spectators with the learned potential PET-MAD, 2 runs (150 atoms): 366 to 380 s each on 16 vCPUs (AMD EPYC).", "r²SCAN+rVV10 single point on a slab in our DFT code, with a search for lower electronic states, 2 runs (148 to 150 atoms): 371 to 500 s each on 16 vCPUs (AMD EPYC).", "optB88-vdW single point on a slab in our DFT code, with a search for lower electronic states, 2 runs (148 to 150 atoms): 160 to 361 s each on 16 vCPUs (AMD EPYC, Intel Xeon).", "RPBE single point on a slab in our DFT code, with a search for lower electronic states, 2 runs (148 to 150 atoms): 97 to 110 s each on 16 vCPUs (AMD EPYC).", "rev-vdW-DF2 force constants of an adsorbate by finite differences in our DFT code (150 atoms): 664 s on 16 vCPUs (Intel Xeon)."]}